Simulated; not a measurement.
{"formula": "Mg3RhGa", "space_group": "Pmmn", "property": "Bader charges", "method": {"name": "r²SCAN, with Bader's analysis of the density", "program": "our DFT code", "known_error": "In our tests on over 100 crystals, our DFT code's and VASP's mean charges of an element differed by 0.01 e in the median, and by about 0.3 e at most, in perchlorates, where our DFT code's match a calculation with all the electrons."}, "notes": ["A Bader charge is not an oxidation state: in a salt it's usually smaller, and in an alloy it also counts how the atoms share the space.", "Our own script averages the atoms' charges, and gives any maximum of the density on a bond between two like atoms of a non-metal or metalloid to those atoms.", "Electrons between the atoms, as in an electride, count as an atom's unless the density has a maximum there."], "structure": {"origin_choice": 2, "cell": {"a": 4.438, "b": 7.792, "c": 5.293}, "sites": [["Mg", "2a", 0.25, 0.25, 0.2442], ["Mg", "4e", 0.25, 0.0566, 0.7185], ["Rh", "2b", 0.25, 0.75, 0.5002], ["Ga", "2b", 0.25, 0.75, 0.0338]], "relaxed_in": "r²SCAN", "starting_structure": "a calculated one from the Alexandria database"}, "values": {"mean_charges_e": {"Mg": 1.5, "Rh": -2.79, "Ga": -1.71}, "mean_basin_volumes_Å3": {"Mg": 7.0, "Rh": 36.9, "Ga": 33.5}}, "ground_state": {"method": "r²SCAN", "program": "our DFT code", "energy_above_hull_meV_per_atom": 84, "magnetic_order": "none"}, "notes_on_the_results": {"notes": ["The remaining notes are on the crystal's structure and ground state.", "The crystal lies 84 meV per atom above another structure of this formula, one built by analogy with a form of Mg₃RhSn, in space group Cmcm."]}, "run_times": {"this_property": ["Our DFT code, r²SCAN single point with Bader charges (10 atoms, 490 k-points): 33 s on 4 vCPUs (Intel Xeon)."]}}